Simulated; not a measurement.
{"formula": "IrBiSb", "space_group": "P2_1/c", "property": "spin–orbit splittings at the band edges", "method": {"name": "r²SCAN with spin–orbit coupling", "program": "dft", "known_error": "In our tests on 11 semiconductors with no atom heavier than tellurium, r²SCAN's split-off energies were typically 5% under the measured ones (in Carrier and Wei, arXiv:cond-mat/0403409), while its gaps are usually too narrow, and its spin splittings have had only one test against measurement (Sakano et al., arXiv:1205.3005)."}, "notes": ["The bands, and so the gap, were made self-consistent with spin–orbit coupling, with no atom moved.", "The crystal has an inversion, which with time reversal keeps every level twofold, so no band's spins are split.", "Coordinates of k are in the reciprocal axes of the conventional cell.", "The remaining notes are on the crystal's structure and ground state.", "Without spin–orbit coupling, the gap in r²SCAN of a compound of Pb, Bi or Po can be far wider than the real one, as it is in PbTe and Bi₂Te₃."], "structure": {"cell": {"a": 6.804, "b": 6.716, "c": 6.877, "beta": 114.97}, "sites": [["Ir", "4e", 0.2182, 0.0074, 0.2076], ["Bi", "4e", 0.351, 0.6362, 0.1263], ["Sb", "4e", 0.1524, 0.1391, 0.8278]], "relaxed_in": "r²SCAN", "starting_structure": "a calculated one, made by putting other elements into a structure from the Materials Project or the Crystallography Open Database and relaxing it with the learned potential PET-OMat"}, "values": {"r²SCAN_gap_without_the_coupling_eV": 0.07, "r²SCAN_gap_with_the_coupling_eV": 0.1, "valence_top_at": "near k = (0.39, 0, 0.26)", "conduction_bottom_at": "zone-boundary point k = (0.5, 0.5, −0.5)", "valence_spin_splitting_meV": 0, "valence_spin_splitting_coefficient_α_eV_Å": 0, "conduction_spin_splitting_meV": 0, "conduction_spin_splitting_coefficient_α_eV_Å": 0}, "ground_state": {"method": "r²SCAN", "program": "dft", "energy_above_hull_meV_per_atom": 0, "magnetic_order": "none"}, "notes_on_the_results": {"notes": ["Without the coupling, neither edge is a threefold level that lies clear of the other bands, so no split-off energy is given."]}, "run_times": {"this_property": ["r²SCAN+SOC single point with band energies (12 atoms, 56 k-points, with a search for the band edges over many further k-points): 21 s on 16 vCPUs (AMD EPYC)."]}}